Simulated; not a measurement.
{"film": "amorphous GeSe", "guest": "Rh", "method": "Plane-wave PAW DFT in our DFT code, at Γ, in fixed periodic cells with one added atom of the guest. Many starts were proposed by a learned potential, and r²SCAN found every structure here, with a cutoff of 330 eV, coarse grids and a held total spin. Energies are single points at those structures, with a free spin and the program's search for lower electronic states, in r²SCAN, r²SCAN+rVV10 and PBEsol at 570 eV, and in HSE06 and DD-PBE0 at 510 eV. (The cutoffs are smooth, and the program's warnings quote their upper ends, 10% higher.) Another method may prefer another site, spin or path than r²SCAN's. DD-PBE0 is PBE0 with 1/ε∞ of exact exchange, here 0.11. A full shell with a wide gap was tested for a magnetic state only in r²SCAN. There is no spin–orbit coupling, and no thermal or zero-point term. A cell's highest filled and lowest empty Kohn–Sham levels are given where they lie at the guest, shifted for its images, which can put them outside the gap.", "cells": "The film is modelled by 6 periodic cells, with no surface, which were chosen from 10 for a low energy and a wide gap. First a learned NEP potential quenched them from the melt at a median rate of about 0.5 K/ps under 0.3 GPa, and the learned PET-MAD-S 1.6 annealed those. r²SCAN, in an earlier build of our DFT code, then aged each by keeping whichever of over 100 local disturbances lowered it, and r²SCAN+rVV10 relaxed it to zero stress. This record uses 2 of them.", "check_against_measurements": "We found no measured energy of solution or charge level to check these against. In As₂Se₃, cells with Cu, Ag or Au are stablest at −1 at mid-gap, while tracers of all three drift as about +1 in the real glass. In HSE06, +1 lies under 0.1 eV higher (4% of the gap or less). The guest's Bader charge is nearly the same at both, so the glass holds the two further electrons. Ten ions' bonds in silica, two silicate glasses and As₂Se₃ were a mean of 3.7% from those in X-ray absorption, and mostly too long, which missed our mark of 3%. The measured ions have compensating charges nearby, which these lack, and six are in a glass of another composition.", "known_errors": "Cells scatter by a median 0.14 eV, and in 10 trials another seed's first search moved the stablest energy by a mean of 0.15 eV (each about 6% of a typical one), and at worst by 0.65 eV. In cells four times as large, 9 energies at charge +1 moved by a mean of 0.02 eV (about 1%), 16 at +2 by 0.10 eV (2%), and 10 at higher charges by 0.25 eV (5%), and at worst by 0.53 eV. About a tenth of charged sites have a potential that is centred away from the guest, and can be further off. VASP's r²SCAN, at the same structures, differed from 21 energies of solution by a mean of 0.04 eV (1.5%). A search twice as hard found a site over 0.1 eV lower for 16 of 81 charges, and ended that much higher for 3. Real films have rarer and deeper sites, and other defects, than a few small cells do, and their density may differ.", "film_alone": {"atoms_in_a_cell": {"Ge": 52, "Se": 52}, "density_g_per_cm3": 4.72, "r²SCAN_permittivity_at_Γ_as_a_median_of_three_cells": {"static": 15.19, "optical": 8.98}, "gap_at_Γ_eV": {"r²SCAN": 0.98, "r²SCAN+rVV10": 0.97, "PBEsol": 0.78, "HSE06": 1.33, "DD-PBE0": 1.3}}, "definitions": "An energy of solution is that of moving one atom from its own crystal (fcc Rh, relaxed in each semilocal method on a dense mesh), or from the vacuum, to the lowest site found in a cell. Any electrons go to or from the middle of that method's gap. A real contact sets another Fermi level, and each eV higher adds the charge × 1 eV, so a negative energy needn't mean that the metal dissolves. A charge is the whole cell's, and needn't be the guest's oxidation state. Its images are corrected by Kumagai and Oba's scheme. Charges from −1 to +3 were tried. A learned potential relaxed over 100 starts in a cell, in its voids and its bonds, and at each charge r²SCAN relaxed the lowest few and some others. The guest replaces no atom, so a slow reaction with the film could end lower. A charge has values only if r²SCAN leaves no loose electron, hole or spin in the film in at least half of the cells, though the film's own bonds may take up or give a pair of electrons. A level under 0 or over the gap lies in a band. Two of the film's atoms count as bonded up to 0.33 Å over their covalent radii's sum, unless both are Si, Ge, B or P and they share two or more N, O or C neighbours. A bond is listed as broken or made only if their distance also changes by over 0.5 Å, and a metal's contacts with metals, Si or Ge aren't listed.", "stablest_charge_at_mid-gap": {"r²SCAN": "0", "r²SCAN+rVV10": "0", "PBEsol": "+1", "HSE06": "+1", "DD-PBE0": "+1"}, "its_mean_energy_of_solution_eV": {"from_its_crystal": {"r²SCAN": -0.88, "r²SCAN+rVV10": -0.89, "PBEsol": -0.86}, "from_the_free_atom": {"r²SCAN": -6.29, "r²SCAN+rVV10": -6.68, "PBEsol": -7.53, "HSE06": -5.56, "DD-PBE0": -6.01}}, "references'_moments_μB": {"the_free_atom": 3.0}, "mean_charge_levels_over_the_valence_edge_eV": {"r²SCAN": {"+3/+1": 0.11, "+1/0": 0.49, "0/−1": 0.53}, "r²SCAN+rVV10": {"+3/+1": 0.1, "+1/0": 0.48, "0/−1": 0.52}, "PBEsol": {"+3/+1": 0.01, "+1/−1": 0.42}, "HSE06": {"+3/+1": 0.32, "+1/0": 0.71, "0/−1": 0.75}, "DD-PBE0": {"+3/+1": 0.27, "+1/0": 0.69, "0/−1": 0.7}}, "methods_agree_on": {"the_stablest_charge": false, "the_sign_from_its_crystal": true, "the_sign_from_the_free_atom": true}, "by_charge": {"−1": {"mean_from_its_crystal_eV": {"r²SCAN": -0.84, "r²SCAN+rVV10": -0.85, "PBEsol": -0.8}, "mean_from_the_free_atom_eV": {"r²SCAN": -6.25, "r²SCAN+rVV10": -6.64, "PBEsol": -7.48, "HSE06": -5.43, "DD-PBE0": -5.91}, "r²SCAN_lowest_sites": {"cell 1": {"from_its_crystal_eV": -1.07, "charge_correction_in_that_eV": 0.12, "film's_bonds_changed": {"broken": {"Ge–Se": 3, "Ge–Ge": 1}, "made": {"Ge–Se": 2}}, "neighbours_Å": "Ge 2.42, Ge 2.43, Ge 2.45, Se 2.45, Se 2.56, Se 2.63", "guest's_Bader_charge_e": -0.15, "cell's_moment_μB": 0, "atoms_within_3.6_Å_of_the_guest_xyz": "Ge -1.56 1.82 -0.36; Ge 1.85 1.57 0.03; Ge -1.91 -1.50 0.32; Se 0.12 0.16 2.45; Se 0.18 0.00 -2.55; Se 1.48 -2.16 -0.25"}, "cell 2": {"from_its_crystal_eV": -0.61, "charge_correction_in_that_eV": 0.09, "film's_bonds_changed": {"broken": {"Ge–Se": 2}, "made": {"Ge–Se": 2}}, "neighbours_Å": "Ge 2.34, Ge 2.42, Ge 2.42, Se 2.59, Se 2.60, Se 2.63", "guest's_Bader_charge_e": -0.24, "cell's_moment_μB": 2.0, "guest's_Hirshfeld_moment_μB": 0.12, "atoms_within_3.6_Å_of_the_guest_xyz": "Ge -0.06 1.64 -1.66; Ge 1.43 -1.02 -1.66; Ge 1.89 1.10 1.03; Se 0.06 -1.62 2.02; Se -2.01 -1.24 -1.10; Se -1.39 1.68 1.47"}}}, "0": {"mean_from_its_crystal_eV": {"r²SCAN": -0.88, "r²SCAN+rVV10": -0.89, "PBEsol": -0.82}, "mean_from_the_free_atom_eV": {"r²SCAN": -6.29, "r²SCAN+rVV10": -6.68, "PBEsol": -7.49, "HSE06": -5.51, "DD-PBE0": -5.97}, "r²SCAN_lowest_sites": {"cell 1": {"from_its_crystal_eV": -0.88, "film's_bonds_changed": {"broken": {"Ge–Se": 3, "Ge–Ge": 1}, "made": {"Ge–Se": 2}}, "neighbours_Å": "Ge 2.39, Ge 2.45, Ge 2.46, Se 2.47, Se 2.54, Se 2.59", "guest's_Bader_charge_e": -0.11, "cell's_moment_μB": 1.0, "guest's_Hirshfeld_moment_μB": 0.15, "atoms_within_3.6_Å_of_the_guest_xyz": "Ge -1.37 1.94 -0.27; Ge -1.91 -1.51 0.32; Ge 1.90 1.57 0.06; Se 0.12 0.15 2.47; Se 0.19 -0.04 -2.53; Se 1.51 -2.09 -0.20"}, "cell 2": {"from_its_crystal_eV": -0.89, "film's_bonds_changed": {"broken": {"Ge–Se": 2}, "made": {"Ge–Se": 1}}, "neighbours_Å": "Ge 2.34, Ge 2.42, Ge 2.43, Se 2.59, Se 2.62, Se 2.63", "guest's_Bader_charge_e": -0.24, "cell's_moment_μB": 1.0, "guest's_Hirshfeld_moment_μB": 0.12, "atoms_within_3.6_Å_of_the_guest_xyz": "Ge -0.05 1.63 -1.68; Ge 1.42 -1.04 -1.66; Ge 1.92 1.09 1.01; Se 0.04 -1.58 2.05; Se -2.01 -1.25 -1.11; Se -1.37 1.70 1.46"}}}, "+1": {"mean_from_its_crystal_eV": {"r²SCAN": -0.88, "r²SCAN+rVV10": -0.88, "PBEsol": -0.86}, "mean_from_the_free_atom_eV": {"r²SCAN": -6.29, "r²SCAN+rVV10": -6.67, "PBEsol": -7.53, "HSE06": -5.56, "DD-PBE0": -6.01}, "r²SCAN_lowest_sites": {"cell 1": {"from_its_crystal_eV": -0.73, "charge_correction_in_that_eV": 0.05, "film's_bonds_changed": {"broken": {"Ge–Ge": 1}}, "neighbours_Å": "Ge 2.41, Ge 2.45, Se 2.45, Ge 2.45, Se 2.57, Se 2.65", "guest's_Bader_charge_e": -0.15, "cell's_moment_μB": 0, "atoms_within_3.6_Å_of_the_guest_xyz": "Ge -1.53 1.84 -0.34; Ge 1.92 1.51 0.13; Se 0.09 0.18 2.44; Ge -1.93 -1.47 0.34; Se 0.23 0.00 -2.56; Se 1.31 -2.28 -0.34"}, "cell 2": {"from_its_crystal_eV": -1.03, "charge_correction_in_that_eV": 0.04, "film's_bonds_changed": {"broken": {"Ge–Se": 2}, "made": {"Ge–Se": 1}}, "neighbours_Å": "Ge 2.35, Ge 2.40, Ge 2.42, Se 2.55, Se 2.59, Se 2.64", "guest's_Bader_charge_e": -0.2, "cell's_moment_μB": 0, "atoms_within_3.6_Å_of_the_guest_xyz": "Ge -0.05 1.64 -1.68; Ge 1.85 1.11 1.07; Ge 1.40 -1.06 -1.67; Se -1.94 -1.23 -1.10; Se 0.04 -1.58 2.05; Se -1.35 1.73 1.47"}}}, "+2": {"mean_from_its_crystal_eV": {"r²SCAN": -0.48, "r²SCAN+rVV10": -0.47, "PBEsol": -0.4}, "mean_from_the_free_atom_eV": {"r²SCAN": -5.89, "r²SCAN+rVV10": -6.26, "PBEsol": -7.08, "HSE06": -5.17, "DD-PBE0": -5.56}, "r²SCAN_lowest_sites": {"cell 1": {"from_its_crystal_eV": -0.25, "charge_correction_in_that_eV": 0.25, "film's_bonds_changed": {"broken": {"Ge–Ge": 1, "Ge–Se": 1}}, "neighbours_Å": "Ge 2.39, Ge 2.46, Se 2.47, Ge 2.49, Se 2.55, Se 2.61", "guest's_Bader_charge_e": -0.11, "cell's_moment_μB": 1.0, "guest's_Hirshfeld_moment_μB": 0.15, "atoms_within_3.6_Å_of_the_guest_xyz": "Ge -1.33 1.97 -0.28; Ge -1.94 -1.47 0.35; Se 0.10 0.18 2.46; Ge 1.96 1.53 0.15; Se 0.24 -0.05 -2.54; Se 1.32 -2.23 -0.28"}, "cell 2": {"from_its_crystal_eV": -0.72, "charge_correction_in_that_eV": 0.2, "film's_bonds_changed": {"broken": {"Ge–Se": 4}, "made": {"Ge–Se": 4}}, "neighbours_Å": "Ge 2.34, Ge 2.42, Ge 2.42, Se 2.59, Se 2.60, Se 2.62", "guest's_Bader_charge_e": -0.22, "cell's_moment_μB": 1.0, "guest's_Hirshfeld_moment_μB": 0.12, "atoms_within_3.6_Å_of_the_guest_xyz": "Ge -0.04 1.62 -1.69; Ge 1.41 -1.08 -1.64; Ge 1.94 1.07 0.97; Se 0.02 -1.57 2.06; Se -2.02 -1.25 -1.05; Se -1.36 1.70 1.47"}}}, "+3": {"mean_from_its_crystal_eV": {"r²SCAN": -0.13, "r²SCAN+rVV10": -0.11, "PBEsol": -0.1}, "mean_from_the_free_atom_eV": {"r²SCAN": -5.53, "r²SCAN+rVV10": -5.9, "PBEsol": -6.77, "HSE06": -4.86, "DD-PBE0": -5.24}, "r²SCAN_lowest_sites": {"cell 1": {"from_its_crystal_eV": 0.29, "charge_correction_in_that_eV": 0.56, "film's_bonds_changed": {"broken": {"Ge–Se": 2}, "made": {"Ge–Se": 1}}, "neighbours_Å": "Ge 2.36, Ge 2.46, Se 2.49, Se 2.52, Ge 2.53, Se 2.57", "guest's_Bader_charge_e": -0.09, "cell's_moment_μB": 0, "atoms_within_3.6_Å_of_the_guest_xyz": "Ge -1.01 2.11 -0.32; Ge -1.96 -1.45 0.37; Se 0.08 0.20 2.48; Se 0.24 -0.12 -2.51; Ge 2.01 1.53 0.16; Se 1.32 -2.20 -0.22"}, "cell 2": {"from_its_crystal_eV": -0.54, "charge_correction_in_that_eV": 0.53, "film's_bonds_changed": {"broken": {"Ge–Se": 4}, "made": {"Ge–Se": 4}}, "neighbours_Å": "Ge 2.35, Ge 2.41, Ge 2.42, Se 2.54, Se 2.59, Se 2.63", "guest's_Bader_charge_e": -0.18, "cell's_moment_μB": 0, "atoms_within_3.6_Å_of_the_guest_xyz": "Ge -0.04 1.63 -1.69; Ge 1.90 1.09 1.01; Ge 1.39 -1.11 -1.64; Se -1.96 -1.23 -1.05; Se 0.02 -1.56 2.07; Se -1.33 1.72 1.49"}}}}, "doubts": ["Some of these results are doubtful; see the notes after them."], "notes_on_the_results": {"doubts": ["At charge −1 in cell 2, in PBEsol, an electron lies in the film, away from the guest.", "At charge −1 in cell 2, in r²SCAN, r²SCAN+rVV10, HSE06 and DD-PBE0, much of the spin lies in the film, away from the guest.", "At charge −1 in cell 2, the state in PBEsol has a moment of about 0 μB, but the structure was found with 2."]}, "run_times": ["the guest's starting places, by geometry alone, 2 runs: 17 to 21 s each on 4 vCPUs (Intel Xeon).", "relaxations with a learned potential, and not DFT, 20 runs (105 atoms): 5 to 19 s each on one shared H100.", "relaxations at each charge, in r²SCAN at the searches' cutoff, in our DFT code, 2 runs (105 atoms): 291 to 300 s each on one H100.", "single points in r²SCAN, then r²SCAN+rVV10, then PBEsol, with the search for lower states, in our DFT code, 12 runs (104 to 105 atoms): 242 to 1,924 s each on 8 vCPUs (AMD EPYC, AMD EPYC 9755).", "single points in HSE06, then DD-PBE0, with the search for lower states, in our DFT code, 2 runs (104 atoms): 42 to 49 s each on one H200.", "single points in HSE06, then DD-PBE0, with the search for lower states, in our DFT code, 9 runs (105 atoms): 42 to 51 s each on one H100.", "relaxations of the film with the guest taken out, in r²SCAN at the searches' cutoff, in our DFT code, 2 runs (104 atoms): 905 to 1,002 s each on 4 vCPUs (AMD EPYC 9755).", "single points in HSE06, then DD-PBE0, with the search for lower states, in our DFT code (105 atoms): 4,010 s on 16 vCPUs (Intel Xeon 6975P-C).", "single points in r²SCAN, with the search for lower states, in our DFT code (104 atoms): 788 s on 8 vCPUs (AMD EPYC 9755).", "the free atom in r²SCAN, in our DFT code (1 atoms): 34 s on 8 vCPUs (AMD EPYC).", "the free atom in r²SCAN+rVV10, in our DFT code (1 atoms): 91 s on 8 vCPUs (Intel Xeon).", "the free atom in PBEsol, in our DFT code (1 atoms): 21 s on 8 vCPUs (AMD EPYC).", "the free atom in HSE06, in our DFT code (1 atoms): 59 s on 8 vCPUs (Intel Xeon).", "the free atom in DD-PBE0, in our DFT code (1 atoms): 70 s on 8 vCPUs (Intel Xeon).", "the guest's own crystal, relaxed in r²SCAN, in our DFT code (1 atoms): 12 s on 8 vCPUs (AMD EPYC).", "the guest's own crystal, relaxed in r²SCAN+rVV10, in our DFT code (1 atoms): 25 s on 8 vCPUs (Intel Xeon).", "the guest's own crystal, relaxed in PBEsol, in our DFT code (1 atoms): 13 s on 8 vCPUs (AMD EPYC)."]}